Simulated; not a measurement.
{"formula": "CaIn2SnBi2", "space_group": "Pmc2_1", "property": "Bader charges", "method": {"name": "r²SCAN+rVV10, with Bader's analysis of the density", "program": "our DFT code", "known_error": "In our tests on over 100 crystals, our DFT code's and VASP's mean charges of an element differed by 0.01 e in the median, and by about 0.3 e at most, in perchlorates, where our DFT code's match a calculation with all the electrons."}, "notes": ["Sites are numbered by element in the order of the structure's list, and are given only where an element's atoms differ by 0.05 e or more.", "A Bader charge is not an oxidation state: in a salt it's usually smaller, and in an alloy it also counts how the atoms share the space.", "Our own script averages the atoms' charges, and gives any maximum of the density on a bond between two like atoms of a non-metal or metalloid to those atoms.", "Electrons between the atoms, as in an electride, count as an atom's unless the density has a maximum there.", "The values leave out spin–orbit coupling."], "structure": {"cell": {"a": 4.584, "b": 11.012, "c": 7.149}, "sites": [["Ca", "2a", 0, 0.0441, 0], ["In", "2a", 0, 0.3584, 0.2155], ["In", "2b", 0.5, 0.4561, 0.4815], ["Sn", "2b", 0.5, 0.1505, 0.7097], ["Bi", "2a", 0, 0.3357, 0.7807], ["Bi", "2b", 0.5, 0.1541, 0.2908]], "relaxed_in": "r²SCAN+rVV10", "starting_structure": "a calculated one from the Alexandria database"}, "values": {"mean_charges_e": {"Ca": 1.35, "In": 0.13, "Sn": -0.49, "Bi": -0.56}, "charges_of_unlike_sites_e": {"Bi1": -0.28, "Bi2": -0.84}, "mean_basin_volumes_Å3": {"Ca": 15.7, "In": 27.7, "Sn": 34.2, "Bi": 37.5}}, "ground_state": {"method": "r²SCAN+rVV10", "program": "our DFT code", "energy_above_hull_meV_per_atom": 109, "magnetic_order": "none"}, "run_times": {"this_property": ["Our DFT code, r²SCAN+rVV10 single point with Bader charges (12 atoms, 240 k-points): 25 s on 16 vCPUs (AMD EPYC)."]}}